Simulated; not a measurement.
{"formula": "TmCuSb2", "space_group": "P4/nmm", "property": "Seebeck coefficient against doping and temperature", "of": {"carriers": "electrons"}, "method": {"name": "Boltzmann equation at a constant relaxation time, on r²SCAN's bands with spin–orbit coupling", "program": "VASP 6.6.1 and BoltzTraP2 26.3.1", "known_error": "In our tests on six undoped semimetals at 300 K, it had the wrong sign in four, and missed the measured coefficients by 9 to 177 μV/K. In later tests with our DFT code on ScAs and WSi₂, whose bands overlap by over 1 eV, it had the right signs, and missed their small coefficients by up to 7 μV/K. Our only test on a doped crystal whose bands overlap by over 0.1 eV in r²SCAN was Cu₃SbSe₄, which is really a semiconductor, and there it missed measured coefficients by up to 340 μV/K."}, "notes": ["The bands are VASP's, with its own PAW files, since our DFT code can't give spin–orbit coupling with the PAW files that we made to hold 4f in the core. So their gap without the coupling can differ from the ground state's.", "Each mass is that of one parabolic band with as many electrons and the same conductivity or Seebeck coefficient. Those are of the electrons alone, and count the undoped crystal's own among them.", "The values without an axis are for grains of all orientations side by side.", "While one sign of carrier conducts, the coefficient depends on how the relaxation time changes with energy, and not on its length. The second set of values has scattering in proportion to the density of states, which in doped crystals missed measurements by more, nearly always falling short, and sometimes had the wrong sign. Among undoped semimetals it had the measured sign in CoSi, NbP, NbAs, TaAs and ScAs, but on r²SCAN's bands not in Fe₂VAl.", "Doping only moves the Fermi level in the static crystal's bands, which is crude at 10²¹ per cm³. Phonon drag and polarons are left out, and whether the crystal can be so doped or so heated isn't calculated.", "The remaining notes are on the crystal's structure and ground state.", "Tm is calculated as trivalent, with its 4f electrons held in the core, so their moment and levels are left out. Its PAW file is pslibrary's, regenerated with an added f projector that was set by agreement with VASP.", "The ground state's values with spin–orbit coupling are our DFT code's without it, plus the changes that VASP finds in r²SCAN, since our DFT code can't add it with our PAW files that hold 4f electrons in the core."], "caution": "Some of these results are doubtful; see the notes after them.", "structure": {"origin_choice": 2, "cell": {"a": 4.23, "c": 9.919}, "sites": [["Tm", "2c", 0.25, 0.25, 0.252], ["Cu", "2a", 0.75, 0.25, 0], ["Sb", "2b", 0.75, 0.25, 0.5], ["Sb", "2c", 0.25, 0.25, 0.8384]], "relaxed_in": "r²SCAN", "starting_structure": "a calculated one from the Materials Project"}, "values": {"seebeck_coefficient_microvolt_per_K": null}, "ground_state": {"method": "r²SCAN", "program": "our DFT code", "energy_above_hull_meV_per_atom": 16, "magnetic_order_without_4f_moments": "none"}, "notes_on_the_results": {"notes": ["The interpolation misses further points by about 15 meV, which is more than our check allows. So the figures are only a guide, and aren't counted as this crystal's values.", "The undoped crystal's own electrons and holes change the coefficient by 10 μV/K or more up to 10²¹ per cm³ at 300 K, up to 10²¹ at 600 K and up to 10²¹ at 900 K, and the second set's often at heavier doping and lower temperature too. Those values hang on the overlap, and on giving electrons and holes the same relaxation time. r²SCAN can close a real gap.", "The bands have an overlap of 0.94 eV, against an overlap of 0.73 eV without spin–orbit coupling. A narrow gap or an overlap can change much with the method, and these results with it. The 4f electrons of Tm are held in the core. That leaves out their moments, which would scatter the carriers, and their levels, which may lie in the gap and trap them.", "Within 0.3 eV of their bottom, the conduction bands have minima at a point near k = (0.45, 0, 0.06) (4 valleys) and at a point near k = (0.19, 0.19, 0.5) (4 valleys, 0.30 eV higher). Here k is in the reciprocal axes of the conventional cell. Valleys with a barrier of under 15 meV between them count as one.", "BoltzTraP2 interpolated the bands from 677 k-points that symmetry leaves distinct, and misses further points in and around the overlap by about 15 meV.", "If the real crystal has a gap, even HSE06 may leave it too narrow or closed, since the structure was relaxed without one, which can move the bonds that set it.", "The undoped values hang on the overlap, and the coefficient above all on the assumption that electrons and holes have the same relaxation time.", "The highest power factor is sought among the dopings of 10¹⁷ to 10²¹ per cm³ that give the coefficient the carriers' own sign, and leave the Fermi level within 0.5 eV of the overlap. At 300, 600 and 900 K it is still rising at one of those limits. At 300, 600 and 900 K its coefficient is under 100 μV/K in size, so the carriers' own conduction of heat would leave a poor thermoelectric."]}, "run_times": {"this_property": ["VASP, r²SCAN single point, 2 runs (8 atoms): 85 s (32 k-points, light settings) and 6.3 min (256 k-points) on 4 vCPUs (AMD EPYC).", "VASP, r²SCAN single point with band energies (8 atoms, 256 k-points, bands at 85 k-points): 3.8 min on 16 vCPUs (AMD EPYC).", "VASP, r²SCAN+SOC single point with band energies, 4 runs (8 atoms, 294 k-points): from 19 min (bands at 40 k-points) to 77 min (bands at 264 k-points) on 16 vCPUs, summing to 3.6 h.", "BoltzTraP2, band interpolation and Boltzmann transport (8 atoms, 18 bands, 677 irreducible k-points): 22 s on 4 vCPUs (AMD EPYC).", "BoltzTraP2, band interpolation and search for valleys (8 atoms, 18 bands, 677 irreducible k-points): 17 s on 4 vCPUs (AMD EPYC).", "Together these used 59 vCPU-hours."]}}